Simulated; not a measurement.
{"formula": "La3Ni4Ge4", "space_group": "Immm", "property": "shifts of the vibrations at Γ with pressure", "method": {"name": "harmonic modes at Γ, from force constants by perturbation theory in r²SCAN, in cells with 2% less and more volume, with the shape and atoms relaxed", "program": "The DFT code, with our own scripts for the modes and their slopes", "known_error": "In our only test on a metal, Sb, the slope was nearly twice the measured one, while in 14 insulators without moments, half of 62 measured slopes, all under 10 cm⁻¹ per GPa, were met within 0.4."}, "notes": ["A Grüneisen parameter is −d ln ν/d ln V, and a slope is that times the frequency over the bulk modulus, both at zero pressure and 0 K.", "Under 50 cm⁻¹ neither a Grüneisen parameter nor a slope counts as a value, since a small error in the forces can change them much.", "In our tests, two codes' Grüneisen parameters differed by up to 0.15 for lines above 170 cm⁻¹, and mostly by up to 0.4 for those from 90 to 150, and none under 90 was compared. For a line near 90 cm⁻¹ that pressure softens fast, they were −5.9 and −4.4.", "In our tests on 20 non-magnetic metals in r²SCAN, 1.5 times the k-points along each axis changed the highest line's Grüneisen parameter by 3% or less in 18, and by 10 and 14% in the other two.", "The k-points can move a metal's low modes far: in our tests a denser mesh raised one by half in one metal, and made a large imaginary one real in another."], "caution": "Some of these results are doubtful; see the notes after them.", "structure": {"cell": {"a": 4.232, "b": 4.197, "c": 23.947}, "sites": [["La", "2a", 0, 0, 0], ["La", "4j", 0.5, 0, 0.3489], ["Ni", "4i", 0, 0, 0.2483], ["Ni", "4j", 0.5, 0, 0.0998], ["Ge", "4i", 0, 0, 0.4461], ["Ge", "4j", 0.5, 0, 0.2005]], "relaxed_in": "r²SCAN", "starting_structure": "a calculated one from the Open Quantum Materials Database"}, "values": {"highest_mode_slope_cm-1_per_GPa": 4.5, "highest_mode_gruneisen_parameter": 1.83, "least_gruneisen_parameter_of_modes_from_50_cm-1": 1.2, "modes": [{"frequency_cm-1": 42, "symmetry": "B2u", "allowed_in": "infrared", "gruneisen_parameter": null, "slope_cm-1_per_GPa": null, "kinetic_energy_and_motion": "La 49%, Ge 31%, Ni 21%"}, {"frequency_cm-1": 43, "symmetry": "B3g", "allowed_in": "Raman", "gruneisen_parameter": null, "slope_cm-1_per_GPa": null, "kinetic_energy_and_motion": "Ni 60%, Ge 28%"}, {"frequency_cm-1": 46, "symmetry": "B2g", "allowed_in": "Raman", "gruneisen_parameter": null, "slope_cm-1_per_GPa": null, "kinetic_energy_and_motion": "Ni 55%, Ge 28%, La 17%"}, {"frequency_cm-1": 64, "symmetry": "B3u", "allowed_in": "infrared", "gruneisen_parameter": 1.4, "slope_cm-1_per_GPa": 0.9, "kinetic_energy_and_motion": "La 56%, Ge 28%, Ni 16%"}, {"frequency_cm-1": 81, "symmetry": "B3g", "allowed_in": "Raman", "gruneisen_parameter": 2.5, "slope_cm-1_per_GPa": 2.0, "kinetic_energy_and_motion": "La 84%"}, {"frequency_cm-1": 86, "symmetry": "B2g", "allowed_in": "Raman", "gruneisen_parameter": 2.1, "slope_cm-1_per_GPa": 1.8, "kinetic_energy_and_motion": "La 48%, Ge 32%, Ni 19%"}, {"frequency_cm-1": 96, "symmetry": "B1u", "allowed_in": "infrared", "gruneisen_parameter": 1.6, "slope_cm-1_per_GPa": 1.5, "kinetic_energy_and_motion": "La 86%"}, {"frequency_cm-1": 98, "symmetry": "B3g", "allowed_in": "Raman", "gruneisen_parameter": 1.5, "slope_cm-1_per_GPa": 1.4, "kinetic_energy_and_motion": "Ni 55%, Ge 44%"}, {"frequency_cm-1": 100, "symmetry": "B2g", "allowed_in": "Raman", "gruneisen_parameter": 1.4, "slope_cm-1_per_GPa": 1.3, "kinetic_energy_and_motion": "Ni 88%"}, {"frequency_cm-1": 103, "symmetry": "B3u", "allowed_in": "infrared", "gruneisen_parameter": 1.2, "slope_cm-1_per_GPa": 1.2, "kinetic_energy_and_motion": "Ni 75%, La 19%"}, {"frequency_cm-1": 104, "symmetry": "Ag", "allowed_in": "Raman", "gruneisen_parameter": 1.8, "slope_cm-1_per_GPa": 1.8, "kinetic_energy_and_motion": "La 97%"}, {"frequency_cm-1": 117, "symmetry": "B2u", "allowed_in": "infrared", "gruneisen_parameter": 2.0, "slope_cm-1_per_GPa": 2.3, "kinetic_energy_and_motion": "La 57%, Ni 29%"}, {"frequency_cm-1": 119, "symmetry": "B3u", "allowed_in": "infrared", "gruneisen_parameter": 2.0, "slope_cm-1_per_GPa": 2.4, "kinetic_energy_and_motion": "La 44%, Ni 32%, Ge 24%"}, {"frequency_cm-1": 125, "symmetry": "B1u", "allowed_in": "infrared", "gruneisen_parameter": 1.5, "slope_cm-1_per_GPa": 1.8, "kinetic_energy_and_motion": "La 50%, Ni 27%, Ge 23%"}, {"frequency_cm-1": 125, "symmetry": "B2g", "allowed_in": "Raman", "gruneisen_parameter": 1.5, "slope_cm-1_per_GPa": 1.8, "kinetic_energy_and_motion": "Ge 60%, La 31%"}, {"frequency_cm-1": 125, "symmetry": "B2u", "allowed_in": "infrared", "gruneisen_parameter": 1.7, "slope_cm-1_per_GPa": 2.1, "kinetic_energy_and_motion": "La 47%, Ni 38%, Ge 16%"}, {"frequency_cm-1": 135, "symmetry": "Ag", "allowed_in": "Raman", "gruneisen_parameter": 1.6, "slope_cm-1_per_GPa": 2.1, "kinetic_energy_and_motion": "Ni 60%, Ge 40%"}, {"frequency_cm-1": 140, "symmetry": "B3u", "allowed_in": "infrared", "gruneisen_parameter": 1.6, "slope_cm-1_per_GPa": 2.2, "kinetic_energy_and_motion": "Ge 57%, La 35%"}, {"frequency_cm-1": 148, "symmetry": "B1u", "allowed_in": "infrared", "gruneisen_parameter": 1.8, "slope_cm-1_per_GPa": 2.6, "kinetic_energy_and_motion": "Ge 64%, Ni 23%"}, {"frequency_cm-1": 158, "symmetry": "Ag", "allowed_in": "Raman", "gruneisen_parameter": 1.9, "slope_cm-1_per_GPa": 2.9, "kinetic_energy_and_motion": "Ni 100%"}, {"frequency_cm-1": 192, "symmetry": "B1u", "allowed_in": "infrared", "gruneisen_parameter": 1.73, "slope_cm-1_per_GPa": 3.2, "kinetic_energy_and_motion": "Ni 75%, Ge 19%; stretches Ni–Ge"}, {"frequency_cm-1": 201, "symmetry": "Ag", "allowed_in": "Raman", "gruneisen_parameter": 2.16, "slope_cm-1_per_GPa": 4.2, "kinetic_energy_and_motion": "Ge 96%"}, {"frequency_cm-1": 207, "symmetry": "B2u", "allowed_in": "infrared", "gruneisen_parameter": 1.79, "slope_cm-1_per_GPa": 3.6, "kinetic_energy_and_motion": "Ge 59%, Ni 40%; stretches Ni–Ge"}, {"frequency_cm-1": 208, "symmetry": "B3g", "allowed_in": "Raman", "gruneisen_parameter": 2.0, "slope_cm-1_per_GPa": 4.1, "kinetic_energy_and_motion": "Ge 73%, Ni 23%; stretches Ni–Ge"}, {"frequency_cm-1": 219, "symmetry": "B2g", "allowed_in": "Raman", "gruneisen_parameter": 2.17, "slope_cm-1_per_GPa": 4.6, "kinetic_energy_and_motion": "Ge 68%, Ni 29%; stretches Ni–Ge"}, {"frequency_cm-1": 219, "symmetry": "Ag", "allowed_in": "Raman", "gruneisen_parameter": 2.05, "slope_cm-1_per_GPa": 4.4, "kinetic_energy_and_motion": "Ge 61%, Ni 39%; stretches Ni–Ge"}, {"frequency_cm-1": 222, "symmetry": "B3u", "allowed_in": "infrared", "gruneisen_parameter": 2.08, "slope_cm-1_per_GPa": 4.5, "kinetic_energy_and_motion": "Ge 55%, Ni 44%; stretches Ni–Ge"}, {"frequency_cm-1": 223, "symmetry": "B1u", "allowed_in": "infrared", "gruneisen_parameter": 1.84, "slope_cm-1_per_GPa": 4.0, "kinetic_energy_and_motion": "Ge 57%, Ni 43%; stretches Ni–Ge"}, {"frequency_cm-1": 251, "symmetry": "B3g", "allowed_in": "Raman", "gruneisen_parameter": 1.78, "slope_cm-1_per_GPa": 4.4, "kinetic_energy_and_motion": "Ge 53%, Ni 47%; stretches Ni–Ge"}, {"frequency_cm-1": 253, "symmetry": "B2u", "allowed_in": "infrared", "gruneisen_parameter": 1.83, "slope_cm-1_per_GPa": 4.5, "kinetic_energy_and_motion": "Ge 50%, Ni 48%; stretches Ni–Ge"}], "bulk_modulus_GPa": 103, "percent_change_of_axes_for_1_percent_of_volume": {"a": 0.42, "b": 0.29, "c": 0.28}}, "ground_state": {"method": "r²SCAN", "program": "dft", "energy_above_hull_meV_per_atom": 0, "magnetic_order": "none"}, "notes_on_the_results": {"notes": ["If it's really a metal, free electrons largely hide the infrared lines.", "A separate calculation of its harmonic spectrum, by frozen waves, found no imaginary mode at its own wavevectors."]}, "run_times": {"this_property": ["r²SCAN relaxation in a fixed cell, 6 runs (11 atoms, 480 k-points): from 19 s (2 steps) to 35 s (3 steps) on 16 vCPUs, summing to 2.8 min.", "r²SCAN DFPT Γ-point phonons with their ground state, 3 runs (11 atoms, 480 k-points): 49 min to 2.3 h each on 16 vCPUs, summing to 4.3 h.", "Together these used 70 vCPU-hours."]}}